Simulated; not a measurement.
{"series": "Single H atoms in oxygen vacancies in amorphous In–Ga–Sn oxides with Ga:Sn = 1:1", "what_changes": "In's share of the cations, with the O that keeps every cation fully oxidised, and the cells' size and rate of cooling where the members' names differ in them. Size alone can do as much as a cation, since In-rich cells of 60 metal atoms quenched 2 to 3% denser than those of 72. Films of In, Ga and Zn alone, but for In₂O₃ in its smaller cells, were quenched by another version of the learned potential", "about": "These values are gathered from the members' own records, and the series may have further members that aren't given here. A pair of members is compared in the methods that have both. The methods disagree on it if two put it in opposite orders, each by more than any stated margin, and it's otherwise too close to tell if one is within that margin. Signs are counted likewise. A percentage is null where the mean size is within the margin. Agreement between methods doesn't show that they're right.", "quantities": [{"quantity": "the share of sites that aren't at charge +1 with the Fermi level at the conduction edge, before any hop, in %", "methods_and_checks": ["Plane-wave PAW DFT, in periodic amorphous cells of 52 to 72 metal atoms that a learned potential quenched and r²SCAN relaxed. r²SCAN found the structures, and the hybrids are single points there. DD-PBE0 has 1/ε∞ of exact exchange, and HISS is a double range-separated hybrid. \"HSE06, relaxed\" is no single point, but has each structure converged again in HSE06. At each charge DFT relaxed starting structures about the site, and for a full shell that stayed there a learned potential proposed more. The lowest form at the site was taken, which needn't be the lowest in the cell. Where hops were searched, it then settled, step by step, into any lower minimum that it reaches with its electrons kept, either over less than 0.2 eV or, if that minimum is no hop away, by a way no higher than its lowest hop. Values are for the settled form unless they say otherwise. Only forms with the H on metal were searched, and a hydroxyl beside trapped electrons may lie lower, as one did by 1.1 eV in r²SCAN in a cell of amorphous SnO₂. Further electrons count as the defect's if a metal within 4.2 Å of the H has a good share of them, so their trap may be a new bond beside it. Some starts at −1 moved metals, an O or the H by 1 to 3 Å to make room for one, and how fast such a form arises is unknown. The learned potential followed up only the first round of those starts, and only where that gave a new or lower form. A formation energy has the Fermi level at the conduction edge, counts O from ½O₂ and H from ½H₂ at rest, and has Kumagai and Oba's correction for a charge's images. A level (q/q′) is the Fermi level at which those charges tie. Levels are counted from the same method's conduction edge in the perfect cell, with its atoms at rest, so a negative one is in the gap and a positive one in the band. A site that traps nothing in r²SCAN counts as a donor in the hybrids too, in which no search was made. A random sample of defects was repeated, across some tens of amorphous oxides of In or Sn with various other cations. From each method's conduction edge, 136 levels lay on average 0.53 eV higher in r²SCAN than in the RPA with G₀W₀'s edge, and 0.38 higher in HSE06 (20 and 14% of G₀W₀'s gap). DD-PBE0's and HISS's differed from the RPA's by 2 and 4% of it (root mean squares), though their gaps are 19 and 23% wider. None of those was a one-electron level, or that of a hydroxyl's own search. Shallow forms may ionise in a larger cell. Nothing that this method gives for defects in this film has been checked against measurements. Against six measured amorphous oxides with Sn or Mg, HSE06's gaps were on average 31% too narrow, and HISS's and DD-PBE0's 12 and 15% off (root mean squares). What follows is of the same method in oxides of In, Ga and Zn alone. We found no measured thermodynamic level or formation energy of this defect in an amorphous film, so those and their trends with composition are unchecked. In crystalline ZnO, r²SCAN makes H on an O site a shallow donor, as is observed. Five of hydrogen's harmonic wavenumbers in crystalline ZnO and In₂O₃ were 5.3% from measured ones in r²SCAN (root mean square, with the stretches' anharmonicity taken out), which just misses our bar of 5%. This defect's two were 8% low and 5% high. HSE06's gap of amorphous InGaZnO₄ is 21% under measured ones, and DD-PBE0's and HISS's are 8 to 9% over."], "members": [{"member": "Ga:Sn = 1:1, in cells of 154 atoms, cooled at 30 K/ps", "note": "Of 6 sites.", "r²SCAN": 0.0, "HSE06": 0.0, "DD-PBE0": 50.0, "HISS": 17.0}, {"member": "In:Ga:Sn = 1:1:1, in cells of 152 atoms, cooled at 30 K/ps", "note": "Of 6 sites.", "r²SCAN": 0.0, "HSE06": 0.0, "DD-PBE0": 0.0, "HISS": 17.0}, {"member": "In:Ga:Sn = 4:1:1, in cells of 155 atoms, cooled at 30 K/ps", "note": "Of 12 sites.", "r²SCAN": 0.0, "HSE06": 0.0, "DD-PBE0": 0.0, "HISS": 0.0}, {"member": "In₂O₃, in cells of 150 atoms, cooled at 30 K/ps", "note": "Of 12 sites.", "r²SCAN": 0.0, "HSE06": 0.0, "DD-PBE0": 0.0, "HISS": 0.0}], "agreement": {"margin": 29.0, "all methods": {"on_each_member's_sign": {"agree": 0, "disagree": 0, "too_close_to_tell": 4}, "on_each_pair's_order": {"agree": 0, "disagree": 0, "too_close_to_tell": 6}}, "HSE06 against r²SCAN": {"on_each_member's_sign": {"agree": 0, "disagree": 0, "too_close_to_tell": 4}, "on_each_pair's_order": {"agree": 0, "disagree": 0, "too_close_to_tell": 6}, "mean_difference": 0.0, "mean_absolute_difference_as_percent_of_the_mean_size": null, "mean_absolute_difference_in_changes_between_members_as_percent_of_their_mean_size": null}, "DD-PBE0 against r²SCAN": {"on_each_member's_sign": {"agree": 0, "disagree": 0, "too_close_to_tell": 4}, "on_each_pair's_order": {"agree": 0, "disagree": 0, "too_close_to_tell": 6}, "mean_difference": 12.5, "mean_absolute_difference_as_percent_of_the_mean_size": null, "mean_absolute_difference_in_changes_between_members_as_percent_of_their_mean_size": null}, "HISS against r²SCAN": {"on_each_member's_sign": {"agree": 0, "disagree": 0, "too_close_to_tell": 4}, "on_each_pair's_order": {"agree": 0, "disagree": 0, "too_close_to_tell": 6}, "mean_difference": 8.5, "mean_absolute_difference_as_percent_of_the_mean_size": null, "mean_absolute_difference_in_changes_between_members_as_percent_of_their_mean_size": null}}}, {"quantity": "the mean over sites of the level (+1/−1) from the conduction edge, in eV", "methods_and_checks": ["Plane-wave PAW DFT, in periodic amorphous cells of 52 to 72 metal atoms that a learned potential quenched and r²SCAN relaxed. r²SCAN found the structures, and the hybrids are single points there. DD-PBE0 has 1/ε∞ of exact exchange, and HISS is a double range-separated hybrid. \"HSE06, relaxed\" is no single point, but has each structure converged again in HSE06. At each charge DFT relaxed starting structures about the site, and for a full shell that stayed there a learned potential proposed more. The lowest form at the site was taken, which needn't be the lowest in the cell. Where hops were searched, it then settled, step by step, into any lower minimum that it reaches with its electrons kept, either over less than 0.2 eV or, if that minimum is no hop away, by a way no higher than its lowest hop. Values are for the settled form unless they say otherwise. Only forms with the H on metal were searched, and a hydroxyl beside trapped electrons may lie lower, as one did by 1.1 eV in r²SCAN in a cell of amorphous SnO₂. Further electrons count as the defect's if a metal within 4.2 Å of the H has a good share of them, so their trap may be a new bond beside it. Some starts at −1 moved metals, an O or the H by 1 to 3 Å to make room for one, and how fast such a form arises is unknown. The learned potential followed up only the first round of those starts, and only where that gave a new or lower form. A formation energy has the Fermi level at the conduction edge, counts O from ½O₂ and H from ½H₂ at rest, and has Kumagai and Oba's correction for a charge's images. A level (q/q′) is the Fermi level at which those charges tie. Levels are counted from the same method's conduction edge in the perfect cell, with its atoms at rest, so a negative one is in the gap and a positive one in the band. A site that has no such form, as one that traps nothing, has no value. Two sites of a cell that give the same values, as where they lead to one form, count once. The methods share their sites, so they can agree on a difference that is only the sites' scatter, and the margin is only about one standard error of a difference. A random sample of defects was repeated, across some tens of amorphous oxides of In or Sn with various other cations. From each method's conduction edge, 136 levels lay on average 0.53 eV higher in r²SCAN than in the RPA with G₀W₀'s edge, and 0.38 higher in HSE06 (20 and 14% of G₀W₀'s gap). DD-PBE0's and HISS's differed from the RPA's by 2 and 4% of it (root mean squares), though their gaps are 19 and 23% wider. None of those was a one-electron level, or that of a hydroxyl's own search. Shallow forms may ionise in a larger cell. Nothing that this method gives for defects in this film has been checked against measurements. Against six measured amorphous oxides with Sn or Mg, HSE06's gaps were on average 31% too narrow, and HISS's and DD-PBE0's 12 and 15% off (root mean squares). What follows is of the same method in oxides of In, Ga and Zn alone. We found no measured thermodynamic level or formation energy of this defect in an amorphous film, so those and their trends with composition are unchecked. In crystalline ZnO, r²SCAN makes H on an O site a shallow donor, as is observed. Five of hydrogen's harmonic wavenumbers in crystalline ZnO and In₂O₃ were 5.3% from measured ones in r²SCAN (root mean square, with the stretches' anharmonicity taken out), which just misses our bar of 5%. This defect's two were 8% low and 5% high. HSE06's gap of amorphous InGaZnO₄ is 21% under measured ones, and DD-PBE0's and HISS's are 8 to 9% over."], "members": [{"member": "Ga:Sn = 1:1, in cells of 154 atoms, cooled at 30 K/ps", "note": "Over 6 of 6 sites, with a standard error of about 0.09. At 2 of those 6 sites it rests on a form that is shallow in r²SCAN, with a filled level over the conduction edge or within 0.3 eV of it, and half or more of such forms ionised in a larger cell of an In–Ga–Zn oxide.", "r²SCAN": 0.59, "HSE06": 0.39, "DD-PBE0": -0.02, "HISS": 0.08, "HSE06, relaxed": 0.33}, {"member": "In:Ga:Sn = 1:1:1, in cells of 152 atoms, cooled at 30 K/ps", "note": "Over 6 of 6 sites, with a standard error of about 0.10. At 2 of the film's sites the form at charge −1 lies over 1 eV above another trap that its search found, and such sites raise the mean. At 3 of those 6 sites it rests on a form that is shallow in r²SCAN, with a filled level over the conduction edge or within 0.3 eV of it, and half or more of such forms ionised in a larger cell of an In–Ga–Zn oxide.", "r²SCAN": 0.9, "HSE06": 0.74, "DD-PBE0": 0.37, "HISS": 0.43, "HSE06, relaxed": 0.68}, {"member": "In:Ga:Sn = 4:1:1, in cells of 155 atoms, cooled at 30 K/ps", "note": "Over 11 of 12 sites, with a standard error of about 0.09. At 2 of the film's sites the form at charge −1 lies over 1 eV above another trap that its search found, and such sites raise the mean. At 7 of those 11 sites it rests on a form that is shallow in r²SCAN, with a filled level over the conduction edge or within 0.3 eV of it, and half or more of such forms ionised in a larger cell of an In–Ga–Zn oxide.", "r²SCAN": 1.04, "HSE06": 0.88, "DD-PBE0": 0.56, "HISS": 0.55, "HSE06, relaxed": 0.84}, {"member": "In₂O₃, in cells of 150 atoms, cooled at 30 K/ps", "note": "Over 9 of 12 sites, with a standard error of about 0.15. It leaves out the 1 at which r²SCAN traps nothing, and so is probably too deep for the film as a whole. At 8 of those 9 sites it rests on a form that is shallow in r²SCAN, with a filled level over the conduction edge or within 0.3 eV of it, and half or more of such forms ionised in a larger cell of an In–Ga–Zn oxide.", "r²SCAN": 1.41, "HSE06": 1.29, "DD-PBE0": 1.03, "HISS": 1.01, "HSE06, relaxed": 1.24}], "agreement": {"margin": 0.22, "all methods": {"on_each_member's_sign": {"agree": 3, "disagree": 0, "too_close_to_tell": 1}, "on_each_pair's_order": {"agree": 5, "disagree": 0, "too_close_to_tell": 1}}, "HSE06 against r²SCAN": {"on_each_member's_sign": {"agree": 4, "disagree": 0}, "on_each_pair's_order": {"agree": 5, "disagree": 0, "too_close_to_tell": 1}, "mean_difference": -0.16, "mean_absolute_difference_as_percent_of_the_mean_size": 16.2, "mean_absolute_difference_in_changes_between_members_as_percent_of_their_mean_size": 9.2}, "DD-PBE0 against r²SCAN": {"on_each_member's_sign": {"agree": 3, "disagree": 0, "too_close_to_tell": 1}, "on_each_pair's_order": {"agree": 5, "disagree": 0, "too_close_to_tell": 1}, "mean_difference": -0.5, "mean_absolute_difference_as_percent_of_the_mean_size": 50.8, "mean_absolute_difference_in_changes_between_members_as_percent_of_their_mean_size": 28.5}, "HISS against r²SCAN": {"on_each_member's_sign": {"agree": 3, "disagree": 0, "too_close_to_tell": 1}, "on_each_pair's_order": {"agree": 5, "disagree": 0, "too_close_to_tell": 1}, "mean_difference": -0.467, "mean_absolute_difference_as_percent_of_the_mean_size": 47.5, "mean_absolute_difference_in_changes_between_members_as_percent_of_their_mean_size": 13.5}, "HSE06, relaxed against r²SCAN": {"on_each_member's_sign": {"agree": 4, "disagree": 0}, "on_each_pair's_order": {"agree": 5, "disagree": 0, "too_close_to_tell": 1}, "mean_difference": -0.212, "mean_absolute_difference_as_percent_of_the_mean_size": 21.6, "mean_absolute_difference_in_changes_between_members_as_percent_of_their_mean_size": 11.2}}}, {"quantity": "the mean over sites of the level (+1/−1) from the conduction edge once each charge has made the most downhill of its lowest few hops, if any, in eV", "methods_and_checks": ["Plane-wave PAW DFT, in periodic amorphous cells of 52 to 72 metal atoms that a learned potential quenched and r²SCAN relaxed. r²SCAN found the structures, and the hybrids are single points there. DD-PBE0 has 1/ε∞ of exact exchange, and HISS is a double range-separated hybrid. \"HSE06, relaxed\" is no single point, but has each structure converged again in HSE06. At each charge DFT relaxed starting structures about the site, and for a full shell that stayed there a learned potential proposed more. The lowest form at the site was taken, which needn't be the lowest in the cell. Where hops were searched, it then settled, step by step, into any lower minimum that it reaches with its electrons kept, either over less than 0.2 eV or, if that minimum is no hop away, by a way no higher than its lowest hop. Values are for the settled form unless they say otherwise. Only forms with the H on metal were searched, and a hydroxyl beside trapped electrons may lie lower, as one did by 1.1 eV in r²SCAN in a cell of amorphous SnO₂. Further electrons count as the defect's if a metal within 4.2 Å of the H has a good share of them, so their trap may be a new bond beside it. Some starts at −1 moved metals, an O or the H by 1 to 3 Å to make room for one, and how fast such a form arises is unknown. The learned potential followed up only the first round of those starts, and only where that gave a new or lower form. A formation energy has the Fermi level at the conduction edge, counts O from ½O₂ and H from ½H₂ at rest, and has Kumagai and Oba's correction for a charge's images. A level (q/q′) is the Fermi level at which those charges tie. Levels are counted from the same method's conduction edge in the perfect cell, with its atoms at rest, so a negative one is in the gap and a positive one in the band. A site that has no such form, as one that traps nothing, has no value. Two sites of a cell that give the same values, as where they lead to one form, count once. The methods share their sites, so they can agree on a difference that is only the sites' scatter, and the margin is only about one standard error of a difference. A random sample of defects was repeated, across some tens of amorphous oxides of In or Sn with various other cations. From each method's conduction edge, 136 levels lay on average 0.53 eV higher in r²SCAN than in the RPA with G₀W₀'s edge, and 0.38 higher in HSE06 (20 and 14% of G₀W₀'s gap). DD-PBE0's and HISS's differed from the RPA's by 2 and 4% of it (root mean squares), though their gaps are 19 and 23% wider. None of those was a one-electron level, or that of a hydroxyl's own search. Shallow forms may ionise in a larger cell. Nothing that this method gives for defects in this film has been checked against measurements. Against six measured amorphous oxides with Sn or Mg, HSE06's gaps were on average 31% too narrow, and HISS's and DD-PBE0's 12 and 15% off (root mean squares). What follows is of the same method in oxides of In, Ga and Zn alone. We found no measured thermodynamic level or formation energy of this defect in an amorphous film, so those and their trends with composition are unchecked. In crystalline ZnO, r²SCAN makes H on an O site a shallow donor, as is observed. Five of hydrogen's harmonic wavenumbers in crystalline ZnO and In₂O₃ were 5.3% from measured ones in r²SCAN (root mean square, with the stretches' anharmonicity taken out), which just misses our bar of 5%. This defect's two were 8% low and 5% high. HSE06's gap of amorphous InGaZnO₄ is 21% under measured ones, and DD-PBE0's and HISS's are 8 to 9% over."], "members": [{"member": "Ga:Sn = 1:1, in cells of 154 atoms, cooled at 30 K/ps", "note": "Over 6 of 6 sites, with a standard error of about 0.18. At 2 of those 6 sites it rests on a form that is shallow in r²SCAN, with a filled level over the conduction edge or within 0.3 eV of it, and half or more of such forms ionised in a larger cell of an In–Ga–Zn oxide.", "r²SCAN": 0.73, "HSE06": 0.57, "DD-PBE0": 0.17, "HISS": 0.26, "HSE06, relaxed": 0.51}, {"member": "In:Ga:Sn = 1:1:1, in cells of 152 atoms, cooled at 30 K/ps", "note": "Over 6 of 6 sites, with a standard error of about 0.14. At 2 of the film's sites the form at charge −1 lies over 1 eV above another trap that its search found, and such sites raise the mean. At 3 of those 6 sites it rests on a form that is shallow in r²SCAN, with a filled level over the conduction edge or within 0.3 eV of it, and half or more of such forms ionised in a larger cell of an In–Ga–Zn oxide.", "r²SCAN": 1.04, "HSE06": 0.88, "DD-PBE0": 0.51, "HISS": 0.5, "HSE06, relaxed": 0.82}, {"member": "In:Ga:Sn = 4:1:1, in cells of 155 atoms, cooled at 30 K/ps", "note": "Over 11 of 12 sites, with a standard error of about 0.11. At 2 of the film's sites the form at charge −1 lies over 1 eV above another trap that its search found, and such sites raise the mean. At 7 of those 11 sites it rests on a form that is shallow in r²SCAN, with a filled level over the conduction edge or within 0.3 eV of it, and half or more of such forms ionised in a larger cell of an In–Ga–Zn oxide.", "r²SCAN": 1.17, "HSE06": 1.04, "DD-PBE0": 0.72, "HISS": 0.67, "HSE06, relaxed": 0.99}, {"member": "In₂O₃, in cells of 150 atoms, cooled at 30 K/ps", "note": "Over 9 of 12 sites, with a standard error of about 0.12. It leaves out the 1 at which r²SCAN traps nothing, and so is probably too deep for the film as a whole. At 8 of those 9 sites it rests on a form that is shallow in r²SCAN, with a filled level over the conduction edge or within 0.3 eV of it, and half or more of such forms ionised in a larger cell of an In–Ga–Zn oxide.", "r²SCAN": 1.53, "HSE06": 1.41, "DD-PBE0": 1.15, "HISS": 1.11, "HSE06, relaxed": 1.36}], "agreement": {"margin": 0.26, "all methods": {"on_each_member's_sign": {"agree": 3, "disagree": 0, "too_close_to_tell": 1}, "on_each_pair's_order": {"agree": 4, "disagree": 0, "too_close_to_tell": 2}}, "HSE06 against r²SCAN": {"on_each_member's_sign": {"agree": 4, "disagree": 0}, "on_each_pair's_order": {"agree": 5, "disagree": 0, "too_close_to_tell": 1}, "mean_difference": -0.143, "mean_absolute_difference_as_percent_of_the_mean_size": 12.8, "mean_absolute_difference_in_changes_between_members_as_percent_of_their_mean_size": 5.9}, "DD-PBE0 against r²SCAN": {"on_each_member's_sign": {"agree": 3, "disagree": 0, "too_close_to_tell": 1}, "on_each_pair's_order": {"agree": 5, "disagree": 0, "too_close_to_tell": 1}, "mean_difference": -0.48, "mean_absolute_difference_as_percent_of_the_mean_size": 43.0, "mean_absolute_difference_in_changes_between_members_as_percent_of_their_mean_size": 24.5}, "HISS against r²SCAN": {"on_each_member's_sign": {"agree": 3, "disagree": 0, "too_close_to_tell": 1}, "on_each_pair's_order": {"agree": 4, "disagree": 0, "too_close_to_tell": 2}, "mean_difference": -0.482, "mean_absolute_difference_as_percent_of_the_mean_size": 43.2, "mean_absolute_difference_in_changes_between_members_as_percent_of_their_mean_size": 15.4}, "HSE06, relaxed against r²SCAN": {"on_each_member's_sign": {"agree": 4, "disagree": 0}, "on_each_pair's_order": {"agree": 5, "disagree": 0, "too_close_to_tell": 1}, "mean_difference": -0.197, "mean_absolute_difference_as_percent_of_the_mean_size": 17.7, "mean_absolute_difference_in_changes_between_members_as_percent_of_their_mean_size": 7.5}}}, {"quantity": "the mean over sites of the formation energy at charge +1, in eV", "methods_and_checks": ["Plane-wave PAW DFT, in periodic amorphous cells of 52 to 72 metal atoms that a learned potential quenched and r²SCAN relaxed. r²SCAN found the structures, and the hybrids are single points there. DD-PBE0 has 1/ε∞ of exact exchange, and HISS is a double range-separated hybrid. \"HSE06, relaxed\" is no single point, but has each structure converged again in HSE06. At each charge DFT relaxed starting structures about the site, and for a full shell that stayed there a learned potential proposed more. The lowest form at the site was taken, which needn't be the lowest in the cell. Where hops were searched, it then settled, step by step, into any lower minimum that it reaches with its electrons kept, either over less than 0.2 eV or, if that minimum is no hop away, by a way no higher than its lowest hop. Values are for the settled form unless they say otherwise. Only forms with the H on metal were searched, and a hydroxyl beside trapped electrons may lie lower, as one did by 1.1 eV in r²SCAN in a cell of amorphous SnO₂. Further electrons count as the defect's if a metal within 4.2 Å of the H has a good share of them, so their trap may be a new bond beside it. Some starts at −1 moved metals, an O or the H by 1 to 3 Å to make room for one, and how fast such a form arises is unknown. The learned potential followed up only the first round of those starts, and only where that gave a new or lower form. A formation energy has the Fermi level at the conduction edge, counts O from ½O₂ and H from ½H₂ at rest, and has Kumagai and Oba's correction for a charge's images. A level (q/q′) is the Fermi level at which those charges tie. Levels are counted from the same method's conduction edge in the perfect cell, with its atoms at rest, so a negative one is in the gap and a positive one in the band. A site that has no such form, as one that traps nothing, has no value. Two sites of a cell that give the same values, as where they lead to one form, count once. The methods share their sites, so they can agree on a difference that is only the sites' scatter, and the margin is only about one standard error of a difference. A random sample of defects was repeated, across some tens of amorphous oxides of In or Sn with various other cations. From each method's conduction edge, 136 levels lay on average 0.53 eV higher in r²SCAN than in the RPA with G₀W₀'s edge, and 0.38 higher in HSE06 (20 and 14% of G₀W₀'s gap). DD-PBE0's and HISS's differed from the RPA's by 2 and 4% of it (root mean squares), though their gaps are 19 and 23% wider. None of those was a one-electron level, or that of a hydroxyl's own search. Shallow forms may ionise in a larger cell. Nothing that this method gives for defects in this film has been checked against measurements. Against six measured amorphous oxides with Sn or Mg, HSE06's gaps were on average 31% too narrow, and HISS's and DD-PBE0's 12 and 15% off (root mean squares). What follows is of the same method in oxides of In, Ga and Zn alone. We found no measured thermodynamic level or formation energy of this defect in an amorphous film, so those and their trends with composition are unchecked. In crystalline ZnO, r²SCAN makes H on an O site a shallow donor, as is observed. Five of hydrogen's harmonic wavenumbers in crystalline ZnO and In₂O₃ were 5.3% from measured ones in r²SCAN (root mean square, with the stretches' anharmonicity taken out), which just misses our bar of 5%. This defect's two were 8% low and 5% high. HSE06's gap of amorphous InGaZnO₄ is 21% under measured ones, and DD-PBE0's and HISS's are 8 to 9% over."], "members": [{"member": "Ga:Sn = 1:1, in cells of 154 atoms, cooled at 30 K/ps", "note": "Over 6 of 6 sites, with a standard error of about 0.14.", "r²SCAN": 3.22, "HSE06": 3.26, "DD-PBE0": 3.71, "HISS": 3.89, "HSE06, relaxed": 3.32}, {"member": "In:Ga:Sn = 1:1:1, in cells of 152 atoms, cooled at 30 K/ps", "note": "Over 6 of 6 sites, with a standard error of about 0.09.", "r²SCAN": 3.26, "HSE06": 3.29, "DD-PBE0": 3.7, "HISS": 4.0, "HSE06, relaxed": 3.35}, {"member": "In:Ga:Sn = 4:1:1, in cells of 155 atoms, cooled at 30 K/ps", "note": "Over 12 of 12 sites, with a standard error of about 0.12.", "r²SCAN": 2.8, "HSE06": 2.72, "DD-PBE0": 3.05, "HISS": 3.33, "HSE06, relaxed": 2.77}, {"member": "In₂O₃, in cells of 150 atoms, cooled at 30 K/ps", "note": "Over 12 of 12 sites, with a standard error of about 0.08.", "r²SCAN": 2.37, "HSE06": 2.27, "DD-PBE0": 2.53, "HISS": 2.9, "HSE06, relaxed": 2.3}], "agreement": {"margin": 0.2, "all methods": {"on_each_member's_sign": {"agree": 4, "disagree": 0}, "on_each_pair's_order": {"agree": 5, "disagree": 0, "too_close_to_tell": 1}}, "HSE06 against r²SCAN": {"on_each_member's_sign": {"agree": 4, "disagree": 0}, "on_each_pair's_order": {"agree": 5, "disagree": 0, "too_close_to_tell": 1}, "mean_difference": -0.0275, "mean_absolute_difference_as_percent_of_the_mean_size": 2.1, "mean_absolute_difference_in_changes_between_members_as_percent_of_their_mean_size": 17.2}, "DD-PBE0 against r²SCAN": {"on_each_member's_sign": {"agree": 4, "disagree": 0}, "on_each_pair's_order": {"agree": 5, "disagree": 0, "too_close_to_tell": 1}, "mean_difference": 0.335, "mean_absolute_difference_as_percent_of_the_mean_size": 11.5, "mean_absolute_difference_in_changes_between_members_as_percent_of_their_mean_size": 38.2}, "HISS against r²SCAN": {"on_each_member's_sign": {"agree": 4, "disagree": 0}, "on_each_pair's_order": {"agree": 5, "disagree": 0, "too_close_to_tell": 1}, "mean_difference": 0.618, "mean_absolute_difference_as_percent_of_the_mean_size": 21.2, "mean_absolute_difference_in_changes_between_members_as_percent_of_their_mean_size": 24.9}, "HSE06, relaxed against r²SCAN": {"on_each_member's_sign": {"agree": 4, "disagree": 0}, "on_each_pair's_order": {"agree": 5, "disagree": 0, "too_close_to_tell": 1}, "mean_difference": 0.0225, "mean_absolute_difference_as_percent_of_the_mean_size": 2.5, "mean_absolute_difference_in_changes_between_members_as_percent_of_their_mean_size": 20.4}}}, {"quantity": "the mean over sites of the formation energy at charge −1, in eV", "methods_and_checks": ["Plane-wave PAW DFT, in periodic amorphous cells of 52 to 72 metal atoms that a learned potential quenched and r²SCAN relaxed. r²SCAN found the structures, and the hybrids are single points there. DD-PBE0 has 1/ε∞ of exact exchange, and HISS is a double range-separated hybrid. \"HSE06, relaxed\" is no single point, but has each structure converged again in HSE06. At each charge DFT relaxed starting structures about the site, and for a full shell that stayed there a learned potential proposed more. The lowest form at the site was taken, which needn't be the lowest in the cell. Where hops were searched, it then settled, step by step, into any lower minimum that it reaches with its electrons kept, either over less than 0.2 eV or, if that minimum is no hop away, by a way no higher than its lowest hop. Values are for the settled form unless they say otherwise. Only forms with the H on metal were searched, and a hydroxyl beside trapped electrons may lie lower, as one did by 1.1 eV in r²SCAN in a cell of amorphous SnO₂. Further electrons count as the defect's if a metal within 4.2 Å of the H has a good share of them, so their trap may be a new bond beside it. Some starts at −1 moved metals, an O or the H by 1 to 3 Å to make room for one, and how fast such a form arises is unknown. The learned potential followed up only the first round of those starts, and only where that gave a new or lower form. A formation energy has the Fermi level at the conduction edge, counts O from ½O₂ and H from ½H₂ at rest, and has Kumagai and Oba's correction for a charge's images. A level (q/q′) is the Fermi level at which those charges tie. Levels are counted from the same method's conduction edge in the perfect cell, with its atoms at rest, so a negative one is in the gap and a positive one in the band. A site that has no such form, as one that traps nothing, has no value. Two sites of a cell that give the same values, as where they lead to one form, count once. The methods share their sites, so they can agree on a difference that is only the sites' scatter, and the margin is only about one standard error of a difference. A random sample of defects was repeated, across some tens of amorphous oxides of In or Sn with various other cations. From each method's conduction edge, 136 levels lay on average 0.53 eV higher in r²SCAN than in the RPA with G₀W₀'s edge, and 0.38 higher in HSE06 (20 and 14% of G₀W₀'s gap). DD-PBE0's and HISS's differed from the RPA's by 2 and 4% of it (root mean squares), though their gaps are 19 and 23% wider. None of those was a one-electron level, or that of a hydroxyl's own search. Shallow forms may ionise in a larger cell. Nothing that this method gives for defects in this film has been checked against measurements. Against six measured amorphous oxides with Sn or Mg, HSE06's gaps were on average 31% too narrow, and HISS's and DD-PBE0's 12 and 15% off (root mean squares). What follows is of the same method in oxides of In, Ga and Zn alone. We found no measured thermodynamic level or formation energy of this defect in an amorphous film, so those and their trends with composition are unchecked. In crystalline ZnO, r²SCAN makes H on an O site a shallow donor, as is observed. Five of hydrogen's harmonic wavenumbers in crystalline ZnO and In₂O₃ were 5.3% from measured ones in r²SCAN (root mean square, with the stretches' anharmonicity taken out), which just misses our bar of 5%. This defect's two were 8% low and 5% high. HSE06's gap of amorphous InGaZnO₄ is 21% under measured ones, and DD-PBE0's and HISS's are 8 to 9% over."], "members": [{"member": "Ga:Sn = 1:1, in cells of 154 atoms, cooled at 30 K/ps", "note": "Over 6 of 6 sites, with a standard error of about 0.16. At 2 of those 6 sites it rests on a form that is shallow in r²SCAN, with a filled level over the conduction edge or within 0.3 eV of it, and half or more of such forms ionised in a larger cell of an In–Ga–Zn oxide.", "r²SCAN": 4.4, "HSE06": 4.04, "DD-PBE0": 3.68, "HISS": 4.06, "HSE06, relaxed": 3.98}, {"member": "In:Ga:Sn = 1:1:1, in cells of 152 atoms, cooled at 30 K/ps", "note": "Over 6 of 6 sites, with a standard error of about 0.23. At 2 of the film's sites the form at charge −1 lies over 1 eV above another trap that its search found, and such sites raise the mean. At 3 of those 6 sites it rests on a form that is shallow in r²SCAN, with a filled level over the conduction edge or within 0.3 eV of it, and half or more of such forms ionised in a larger cell of an In–Ga–Zn oxide.", "r²SCAN": 5.05, "HSE06": 4.77, "DD-PBE0": 4.44, "HISS": 4.86, "HSE06, relaxed": 4.7}, {"member": "In:Ga:Sn = 4:1:1, in cells of 155 atoms, cooled at 30 K/ps", "note": "Over 11 of 12 sites, with a standard error of about 0.17. At 2 of the film's sites the form at charge −1 lies over 1 eV above another trap that its search found, and such sites raise the mean. At 7 of those 11 sites it rests on a form that is shallow in r²SCAN, with a filled level over the conduction edge or within 0.3 eV of it, and half or more of such forms ionised in a larger cell of an In–Ga–Zn oxide.", "r²SCAN": 4.87, "HSE06": 4.47, "DD-PBE0": 4.17, "HISS": 4.42, "HSE06, relaxed": 4.42}, {"member": "In₂O₃, in cells of 150 atoms, cooled at 30 K/ps", "note": "Over 9 of 12 sites, with a standard error of about 0.28. At 8 of those 9 sites it rests on a form that is shallow in r²SCAN, with a filled level over the conduction edge or within 0.3 eV of it, and half or more of such forms ionised in a larger cell of an In–Ga–Zn oxide.", "r²SCAN": 5.25, "HSE06": 4.92, "DD-PBE0": 4.66, "HISS": 4.99, "HSE06, relaxed": 4.85}], "agreement": {"margin": 0.39, "all methods": {"on_each_member's_sign": {"agree": 4, "disagree": 0}, "on_each_pair's_order": {"agree": 2, "disagree": 0, "too_close_to_tell": 4}}, "HSE06 against r²SCAN": {"on_each_member's_sign": {"agree": 4, "disagree": 0}, "on_each_pair's_order": {"agree": 3, "disagree": 0, "too_close_to_tell": 3}, "mean_difference": -0.343, "mean_absolute_difference_as_percent_of_the_mean_size": 7.0, "mean_absolute_difference_in_changes_between_members_as_percent_of_their_mean_size": 14.3}, "DD-PBE0 against r²SCAN": {"on_each_member's_sign": {"agree": 4, "disagree": 0}, "on_each_pair's_order": {"agree": 3, "disagree": 0, "too_close_to_tell": 3}, "mean_difference": -0.655, "mean_absolute_difference_as_percent_of_the_mean_size": 13.4, "mean_absolute_difference_in_changes_between_members_as_percent_of_their_mean_size": 17.6}, "HISS against r²SCAN": {"on_each_member's_sign": {"agree": 4, "disagree": 0}, "on_each_pair's_order": {"agree": 2, "disagree": 0, "too_close_to_tell": 4}, "mean_difference": -0.31, "mean_absolute_difference_as_percent_of_the_mean_size": 6.3, "mean_absolute_difference_in_changes_between_members_as_percent_of_their_mean_size": 31.5}, "HSE06, relaxed against r²SCAN": {"on_each_member's_sign": {"agree": 4, "disagree": 0}, "on_each_pair's_order": {"agree": 3, "disagree": 0, "too_close_to_tell": 3}, "mean_difference": -0.405, "mean_absolute_difference_as_percent_of_the_mean_size": 8.3, "mean_absolute_difference_in_changes_between_members_as_percent_of_their_mean_size": 11.7}}}, {"quantity": "the mean over sites of the trapped electrons' Kohn–Sham level, where it's the highest filled one, at charge −1, from the conduction edge, in eV", "methods_and_checks": ["Plane-wave PAW DFT, in periodic amorphous cells of 52 to 72 metal atoms that a learned potential quenched and r²SCAN relaxed. r²SCAN found the structures, and the hybrids are single points there. DD-PBE0 has 1/ε∞ of exact exchange, and HISS is a double range-separated hybrid. \"HSE06, relaxed\" is no single point, but has each structure converged again in HSE06. At each charge DFT relaxed starting structures about the site, and for a full shell that stayed there a learned potential proposed more. The lowest form at the site was taken, which needn't be the lowest in the cell. Where hops were searched, it then settled, step by step, into any lower minimum that it reaches with its electrons kept, either over less than 0.2 eV or, if that minimum is no hop away, by a way no higher than its lowest hop. Values are for the settled form unless they say otherwise. Only forms with the H on metal were searched, and a hydroxyl beside trapped electrons may lie lower, as one did by 1.1 eV in r²SCAN in a cell of amorphous SnO₂. Further electrons count as the defect's if a metal within 4.2 Å of the H has a good share of them, so their trap may be a new bond beside it. Some starts at −1 moved metals, an O or the H by 1 to 3 Å to make room for one, and how fast such a form arises is unknown. The learned potential followed up only the first round of those starts, and only where that gave a new or lower form. A formation energy has the Fermi level at the conduction edge, counts O from ½O₂ and H from ½H₂ at rest, and has Kumagai and Oba's correction for a charge's images. A level (q/q′) is the Fermi level at which those charges tie. Levels are counted from the same method's conduction edge in the perfect cell, with its atoms at rest, so a negative one is in the gap and a positive one in the band. A site that has no such form, as one that traps nothing, has no value. Two sites of a cell that give the same values, as where they lead to one form, count once. The methods share their sites, so they can agree on a difference that is only the sites' scatter, and the margin is only about one standard error of a difference. A random sample of defects was repeated, across some tens of amorphous oxides of In or Sn with various other cations. From each method's conduction edge, 136 levels lay on average 0.53 eV higher in r²SCAN than in the RPA with G₀W₀'s edge, and 0.38 higher in HSE06 (20 and 14% of G₀W₀'s gap). DD-PBE0's and HISS's differed from the RPA's by 2 and 4% of it (root mean squares), though their gaps are 19 and 23% wider. None of those was a one-electron level, or that of a hydroxyl's own search. Shallow forms may ionise in a larger cell. Nothing that this method gives for defects in this film has been checked against measurements. Against six measured amorphous oxides with Sn or Mg, HSE06's gaps were on average 31% too narrow, and HISS's and DD-PBE0's 12 and 15% off (root mean squares). What follows is of the same method in oxides of In, Ga and Zn alone. We found no measured thermodynamic level or formation energy of this defect in an amorphous film, so those and their trends with composition are unchecked. In crystalline ZnO, r²SCAN makes H on an O site a shallow donor, as is observed. Five of hydrogen's harmonic wavenumbers in crystalline ZnO and In₂O₃ were 5.3% from measured ones in r²SCAN (root mean square, with the stretches' anharmonicity taken out), which just misses our bar of 5%. This defect's two were 8% low and 5% high. HSE06's gap of amorphous InGaZnO₄ is 21% under measured ones, and DD-PBE0's and HISS's are 8 to 9% over."], "members": [{"member": "Ga:Sn = 1:1, in cells of 154 atoms, cooled at 30 K/ps", "note": "Over 6 of 6 sites, with a standard error of about 0.13. It leaves out any site whose level is buried in the valence band in one of these methods, and so may be too shallow. At 2 of those 6 sites it rests on a form that is shallow in r²SCAN, with a filled level over the conduction edge or within 0.3 eV of it, and half or more of such forms ionised in a larger cell of an In–Ga–Zn oxide.", "r²SCAN": -0.42, "HSE06": -1.01, "DD-PBE0": -1.88, "HISS": -1.54, "HSE06, relaxed": -1.13}, {"member": "In:Ga:Sn = 1:1:1, in cells of 152 atoms, cooled at 30 K/ps", "note": "Over 6 of 6 sites, with a standard error of about 0.25. It leaves out any site whose level is buried in the valence band in one of these methods, and so may be too shallow. At 3 of those 6 sites it rests on a form that is shallow in r²SCAN, with a filled level over the conduction edge or within 0.3 eV of it, and half or more of such forms ionised in a larger cell of an In–Ga–Zn oxide.", "r²SCAN": -0.23, "HSE06": -0.77, "DD-PBE0": -1.55, "HISS": -1.29, "HSE06, relaxed": -0.97}, {"member": "In:Ga:Sn = 4:1:1, in cells of 155 atoms, cooled at 30 K/ps", "note": "Over 11 of 12 sites, with a standard error of about 0.08. It leaves out any site whose level is buried in the valence band in one of these methods, and so may be too shallow. At 7 of those 11 sites it rests on a form that is shallow in r²SCAN, with a filled level over the conduction edge or within 0.3 eV of it, and half or more of such forms ionised in a larger cell of an In–Ga–Zn oxide.", "r²SCAN": -0.21, "HSE06": -0.76, "DD-PBE0": -1.45, "HISS": -1.31, "HSE06, relaxed": -0.87}, {"member": "In₂O₃, in cells of 150 atoms, cooled at 30 K/ps", "note": "Over 9 of 12 sites, with a standard error of about 0.11. It leaves out any site whose level is buried in the valence band in one of these methods, and so may be too shallow. At 8 of those 9 sites it rests on a form that is shallow in r²SCAN, with a filled level over the conduction edge or within 0.3 eV of it, and half or more of such forms ionised in a larger cell of an In–Ga–Zn oxide.", "r²SCAN": 0.18, "HSE06": -0.25, "DD-PBE0": -0.81, "HISS": -0.7, "HSE06, relaxed": -0.38}], "agreement": {"margin": 0.35, "all methods": {"on_each_member's_sign": {"agree": 1, "disagree": 0, "too_close_to_tell": 3}, "on_each_pair's_order": {"agree": 3, "disagree": 0, "too_close_to_tell": 3}}, "HSE06 against r²SCAN": {"on_each_member's_sign": {"agree": 1, "disagree": 0, "too_close_to_tell": 3}, "on_each_pair's_order": {"agree": 3, "disagree": 0, "too_close_to_tell": 3}, "mean_difference": -0.528, "mean_absolute_difference_as_percent_of_the_mean_size": null, "mean_absolute_difference_in_changes_between_members_as_percent_of_their_mean_size": null}, "DD-PBE0 against r²SCAN": {"on_each_member's_sign": {"agree": 1, "disagree": 0, "too_close_to_tell": 3}, "on_each_pair's_order": {"agree": 3, "disagree": 0, "too_close_to_tell": 3}, "mean_difference": -1.25, "mean_absolute_difference_as_percent_of_the_mean_size": null, "mean_absolute_difference_in_changes_between_members_as_percent_of_their_mean_size": null}, "HISS against r²SCAN": {"on_each_member's_sign": {"agree": 1, "disagree": 0, "too_close_to_tell": 3}, "on_each_pair's_order": {"agree": 3, "disagree": 0, "too_close_to_tell": 3}, "mean_difference": -1.04, "mean_absolute_difference_as_percent_of_the_mean_size": null, "mean_absolute_difference_in_changes_between_members_as_percent_of_their_mean_size": null}, "HSE06, relaxed against r²SCAN": {"on_each_member's_sign": {"agree": 1, "disagree": 0, "too_close_to_tell": 3}, "on_each_pair's_order": {"agree": 3, "disagree": 0, "too_close_to_tell": 3}, "mean_difference": -0.667, "mean_absolute_difference_as_percent_of_the_mean_size": null, "mean_absolute_difference_in_changes_between_members_as_percent_of_their_mean_size": null}}}, {"quantity": "the mean over sites of the energy of filling the same site's vacancy from H₂, from charge 0 to +1, for each H and with electrons at the conduction edge, in eV", "methods_and_checks": ["Plane-wave PAW DFT, in periodic amorphous cells of 52 to 72 metal atoms that a learned potential quenched and r²SCAN relaxed. r²SCAN found the structures, and the hybrids are single points there. DD-PBE0 has 1/ε∞ of exact exchange, and HISS is a double range-separated hybrid. \"HSE06, relaxed\" is no single point, but has each structure converged again in HSE06. At each charge DFT relaxed starting structures about the site, and for a full shell that stayed there a learned potential proposed more. The lowest form at the site was taken, which needn't be the lowest in the cell. Where hops were searched, it then settled, step by step, into any lower minimum that it reaches with its electrons kept, either over less than 0.2 eV or, if that minimum is no hop away, by a way no higher than its lowest hop. Values are for the settled form unless they say otherwise. Only forms with the H on metal were searched, and a hydroxyl beside trapped electrons may lie lower, as one did by 1.1 eV in r²SCAN in a cell of amorphous SnO₂. Further electrons count as the defect's if a metal within 4.2 Å of the H has a good share of them, so their trap may be a new bond beside it. Some starts at −1 moved metals, an O or the H by 1 to 3 Å to make room for one, and how fast such a form arises is unknown. The learned potential followed up only the first round of those starts, and only where that gave a new or lower form. A formation energy has the Fermi level at the conduction edge, counts O from ½O₂ and H from ½H₂ at rest, and has Kumagai and Oba's correction for a charge's images. A level (q/q′) is the Fermi level at which those charges tie. Levels are counted from the same method's conduction edge in the perfect cell, with its atoms at rest, so a negative one is in the gap and a positive one in the band. A site that has no such form, as one that traps nothing, has no value. Two sites of a cell that give the same values, as where they lead to one form, count once. The methods share their sites, so they can agree on a difference that is only the sites' scatter, and the margin is only about one standard error of a difference. A random sample of defects was repeated, across some tens of amorphous oxides of In or Sn with various other cations. From each method's conduction edge, 136 levels lay on average 0.53 eV higher in r²SCAN than in the RPA with G₀W₀'s edge, and 0.38 higher in HSE06 (20 and 14% of G₀W₀'s gap). DD-PBE0's and HISS's differed from the RPA's by 2 and 4% of it (root mean squares), though their gaps are 19 and 23% wider. None of those was a one-electron level, or that of a hydroxyl's own search. Shallow forms may ionise in a larger cell. Nothing that this method gives for defects in this film has been checked against measurements. Against six measured amorphous oxides with Sn or Mg, HSE06's gaps were on average 31% too narrow, and HISS's and DD-PBE0's 12 and 15% off (root mean squares). What follows is of the same method in oxides of In, Ga and Zn alone. We found no measured thermodynamic level or formation energy of this defect in an amorphous film, so those and their trends with composition are unchecked. In crystalline ZnO, r²SCAN makes H on an O site a shallow donor, as is observed. Five of hydrogen's harmonic wavenumbers in crystalline ZnO and In₂O₃ were 5.3% from measured ones in r²SCAN (root mean square, with the stretches' anharmonicity taken out), which just misses our bar of 5%. This defect's two were 8% low and 5% high. HSE06's gap of amorphous InGaZnO₄ is 21% under measured ones, and DD-PBE0's and HISS's are 8 to 9% over."], "members": [{"member": "Ga:Sn = 1:1, in cells of 154 atoms, cooled at 30 K/ps", "note": "Over 6 of 6 sites, with a standard error of about 0.23.", "r²SCAN": -0.46, "HSE06": -0.22, "DD-PBE0": 0.17, "HISS": 0.04, "HSE06, relaxed": -0.15}, {"member": "In:Ga:Sn = 1:1:1, in cells of 152 atoms, cooled at 30 K/ps", "note": "Over 4 of 6 sites, with a standard error of about 0.26.", "r²SCAN": -0.5, "HSE06": -0.27, "DD-PBE0": 0.07, "HISS": -0.11, "HSE06, relaxed": -0.21}, {"member": "In:Ga:Sn = 4:1:1, in cells of 155 atoms, cooled at 30 K/ps", "note": "Over 10 of 12 sites, with a standard error of about 0.12.", "r²SCAN": -0.71, "HSE06": -0.55, "DD-PBE0": -0.25, "HISS": -0.4, "HSE06, relaxed": -0.5}, {"member": "In₂O₃, in cells of 150 atoms, cooled at 30 K/ps", "note": "Over 8 of 12 sites, with a standard error of about 0.09.", "r²SCAN": -0.86, "HSE06": -0.7, "DD-PBE0": -0.44, "HISS": -0.55, "HSE06, relaxed": -0.65}], "agreement": {"margin": 0.37, "all methods": {"on_each_member's_sign": {"agree": 1, "disagree": 0, "too_close_to_tell": 3}, "on_each_pair's_order": {"agree": 1, "disagree": 0, "too_close_to_tell": 5}}, "HSE06 against r²SCAN": {"on_each_member's_sign": {"agree": 2, "disagree": 0, "too_close_to_tell": 2}, "on_each_pair's_order": {"agree": 1, "disagree": 0, "too_close_to_tell": 5}, "mean_difference": 0.197, "mean_absolute_difference_as_percent_of_the_mean_size": 31.2, "mean_absolute_difference_in_changes_between_members_as_percent_of_their_mean_size": null}, "DD-PBE0 against r²SCAN": {"on_each_member's_sign": {"agree": 1, "disagree": 0, "too_close_to_tell": 3}, "on_each_pair's_order": {"agree": 1, "disagree": 0, "too_close_to_tell": 5}, "mean_difference": 0.52, "mean_absolute_difference_as_percent_of_the_mean_size": 82.2, "mean_absolute_difference_in_changes_between_members_as_percent_of_their_mean_size": null}, "HISS against r²SCAN": {"on_each_member's_sign": {"agree": 2, "disagree": 0, "too_close_to_tell": 2}, "on_each_pair's_order": {"agree": 1, "disagree": 0, "too_close_to_tell": 5}, "mean_difference": 0.377, "mean_absolute_difference_as_percent_of_the_mean_size": 59.7, "mean_absolute_difference_in_changes_between_members_as_percent_of_their_mean_size": null}, "HSE06, relaxed against r²SCAN": {"on_each_member's_sign": {"agree": 2, "disagree": 0, "too_close_to_tell": 2}, "on_each_pair's_order": {"agree": 1, "disagree": 0, "too_close_to_tell": 5}, "mean_difference": 0.255, "mean_absolute_difference_as_percent_of_the_mean_size": 40.3, "mean_absolute_difference_in_changes_between_members_as_percent_of_their_mean_size": null}}}, {"quantity": "the mean over sites of the energy of filling the same site's vacancy from H₂, from charge +2 to +1, for each H and with electrons at the conduction edge, in eV", "methods_and_checks": ["Plane-wave PAW DFT, in periodic amorphous cells of 52 to 72 metal atoms that a learned potential quenched and r²SCAN relaxed. r²SCAN found the structures, and the hybrids are single points there. DD-PBE0 has 1/ε∞ of exact exchange, and HISS is a double range-separated hybrid. \"HSE06, relaxed\" is no single point, but has each structure converged again in HSE06. At each charge DFT relaxed starting structures about the site, and for a full shell that stayed there a learned potential proposed more. The lowest form at the site was taken, which needn't be the lowest in the cell. Where hops were searched, it then settled, step by step, into any lower minimum that it reaches with its electrons kept, either over less than 0.2 eV or, if that minimum is no hop away, by a way no higher than its lowest hop. Values are for the settled form unless they say otherwise. Only forms with the H on metal were searched, and a hydroxyl beside trapped electrons may lie lower, as one did by 1.1 eV in r²SCAN in a cell of amorphous SnO₂. Further electrons count as the defect's if a metal within 4.2 Å of the H has a good share of them, so their trap may be a new bond beside it. Some starts at −1 moved metals, an O or the H by 1 to 3 Å to make room for one, and how fast such a form arises is unknown. The learned potential followed up only the first round of those starts, and only where that gave a new or lower form. A formation energy has the Fermi level at the conduction edge, counts O from ½O₂ and H from ½H₂ at rest, and has Kumagai and Oba's correction for a charge's images. A level (q/q′) is the Fermi level at which those charges tie. Levels are counted from the same method's conduction edge in the perfect cell, with its atoms at rest, so a negative one is in the gap and a positive one in the band. A site that has no such form, as one that traps nothing, has no value. Two sites of a cell that give the same values, as where they lead to one form, count once. The methods share their sites, so they can agree on a difference that is only the sites' scatter, and the margin is only about one standard error of a difference. A random sample of defects was repeated, across some tens of amorphous oxides of In or Sn with various other cations. From each method's conduction edge, 136 levels lay on average 0.53 eV higher in r²SCAN than in the RPA with G₀W₀'s edge, and 0.38 higher in HSE06 (20 and 14% of G₀W₀'s gap). DD-PBE0's and HISS's differed from the RPA's by 2 and 4% of it (root mean squares), though their gaps are 19 and 23% wider. None of those was a one-electron level, or that of a hydroxyl's own search. Shallow forms may ionise in a larger cell. Nothing that this method gives for defects in this film has been checked against measurements. Against six measured amorphous oxides with Sn or Mg, HSE06's gaps were on average 31% too narrow, and HISS's and DD-PBE0's 12 and 15% off (root mean squares). What follows is of the same method in oxides of In, Ga and Zn alone. We found no measured thermodynamic level or formation energy of this defect in an amorphous film, so those and their trends with composition are unchecked. In crystalline ZnO, r²SCAN makes H on an O site a shallow donor, as is observed. Five of hydrogen's harmonic wavenumbers in crystalline ZnO and In₂O₃ were 5.3% from measured ones in r²SCAN (root mean square, with the stretches' anharmonicity taken out), which just misses our bar of 5%. This defect's two were 8% low and 5% high. HSE06's gap of amorphous InGaZnO₄ is 21% under measured ones, and DD-PBE0's and HISS's are 8 to 9% over."], "members": [{"member": "Ga:Sn = 1:1, in cells of 154 atoms, cooled at 30 K/ps", "note": "Over 6 of 6 sites, with a standard error of about 0.27.", "r²SCAN": -0.37, "HSE06": -0.48, "DD-PBE0": -0.92, "HISS": -0.93, "HSE06, relaxed": -0.53}, {"member": "In:Ga:Sn = 1:1:1, in cells of 152 atoms, cooled at 30 K/ps", "note": "Over 4 of 6 sites, with a standard error of about 0.17.", "r²SCAN": 0.05, "HSE06": -0.13, "DD-PBE0": -0.53, "HISS": -0.65, "HSE06, relaxed": -0.17}, {"member": "In:Ga:Sn = 4:1:1, in cells of 155 atoms, cooled at 30 K/ps", "note": "Over 10 of 12 sites, with a standard error of about 0.14.", "r²SCAN": -0.05, "HSE06": -0.17, "DD-PBE0": -0.5, "HISS": -0.66, "HSE06, relaxed": -0.2}, {"member": "In₂O₃, in cells of 150 atoms, cooled at 30 K/ps", "note": "Over 7 of 12 sites, with a standard error of about 0.10.", "r²SCAN": 0.6, "HSE06": 0.51, "DD-PBE0": 0.25, "HISS": 0.03, "HSE06, relaxed": 0.47}], "agreement": {"margin": 0.38, "all methods": {"on_each_member's_sign": {"agree": 0, "disagree": 0, "too_close_to_tell": 4}, "on_each_pair's_order": {"agree": 3, "disagree": 0, "too_close_to_tell": 3}}, "HSE06 against r²SCAN": {"on_each_member's_sign": {"agree": 1, "disagree": 0, "too_close_to_tell": 3}, "on_each_pair's_order": {"agree": 3, "disagree": 0, "too_close_to_tell": 3}, "mean_difference": -0.125, "mean_absolute_difference_as_percent_of_the_mean_size": null, "mean_absolute_difference_in_changes_between_members_as_percent_of_their_mean_size": 9.3}, "DD-PBE0 against r²SCAN": {"on_each_member's_sign": {"agree": 0, "disagree": 0, "too_close_to_tell": 4}, "on_each_pair's_order": {"agree": 4, "disagree": 0, "too_close_to_tell": 2}, "mean_difference": -0.483, "mean_absolute_difference_as_percent_of_the_mean_size": null, "mean_absolute_difference_in_changes_between_members_as_percent_of_their_mean_size": 26.2}, "HISS against r²SCAN": {"on_each_member's_sign": {"agree": 0, "disagree": 0, "too_close_to_tell": 4}, "on_each_pair's_order": {"agree": 3, "disagree": 0, "too_close_to_tell": 3}, "mean_difference": -0.61, "mean_absolute_difference_as_percent_of_the_mean_size": null, "mean_absolute_difference_in_changes_between_members_as_percent_of_their_mean_size": 15.3}, "HSE06, relaxed against r²SCAN": {"on_each_member's_sign": {"agree": 1, "disagree": 0, "too_close_to_tell": 3}, "on_each_pair's_order": {"agree": 3, "disagree": 0, "too_close_to_tell": 3}, "mean_difference": -0.165, "mean_absolute_difference_as_percent_of_the_mean_size": null, "mean_absolute_difference_in_changes_between_members_as_percent_of_their_mean_size": 9.3}}}, {"quantity": "the mean over sites of the barrier of the lowest hop found at charge +1 (from H on metal to a hydroxyl), in eV", "methods_and_checks": ["Plane-wave PAW DFT, in periodic amorphous cells of 52 to 72 metal atoms that a learned potential quenched and r²SCAN relaxed. r²SCAN found the structures, and the hybrids are single points there. DD-PBE0 has 1/ε∞ of exact exchange, and HISS is a double range-separated hybrid. \"HSE06, relaxed\" is no single point, but has each structure converged again in HSE06. At each charge DFT relaxed starting structures about the site, and for a full shell that stayed there a learned potential proposed more. The lowest form at the site was taken, which needn't be the lowest in the cell. Where hops were searched, it then settled, step by step, into any lower minimum that it reaches with its electrons kept, either over less than 0.2 eV or, if that minimum is no hop away, by a way no higher than its lowest hop. Values are for the settled form unless they say otherwise. Only forms with the H on metal were searched, and a hydroxyl beside trapped electrons may lie lower, as one did by 1.1 eV in r²SCAN in a cell of amorphous SnO₂. Further electrons count as the defect's if a metal within 4.2 Å of the H has a good share of them, so their trap may be a new bond beside it. Some starts at −1 moved metals, an O or the H by 1 to 3 Å to make room for one, and how fast such a form arises is unknown. The learned potential followed up only the first round of those starts, and only where that gave a new or lower form. A hop moves an O or H by over 1.5 Å to another site, or changes what an H is bonded to. It keeps any trapped electrons at every minimum and saddle on its way, and in r²SCAN has a barrier back of at least 0.15 eV. Its barrier is r²SCAN's highest saddle over the start, with no zero-point energy or correction for images. Where it has several, those within 0.1 eV of that one were tested too, and some lower ones, as where its prefactor is large. Its rate adds the waiting time over any of them that lengthens the wait by a quarter or more in some method. An untested one may still be the slowest. A rate is along that one way, and counts no time in any minimum but the start. A hop's end may fall further. A single hop may be undone, so these aren't the activation energies of diffusion. A hop is a site's lowest of its sort in r²SCAN, even where the defect would sooner ionise. A site has no value where none of that sort was converged, and may have none where its search suggests a lower one, so those that have one needn't be typical. Nor has it one in a method in which the hop is shallow, with a filled level at its start or a counted saddle over the conduction edge or within 0.3 eV of it. Two sites of a cell that give the same values, as where they lead to one form, count once. The methods share their sites, so they can agree on a difference that is only the sites' scatter, and the margin is only about one standard error of a difference. A random sample of defects was repeated, across some tens of amorphous oxides of In or Sn with various other cations. Against the RPA at the same structures, 227 barriers differed by 14% of their mean in r²SCAN, 8% in HSE06, 7% in DD-PBE0 and 18% in HISS (root mean squares). On average r²SCAN's were 7% lower, and HISS's 7% higher. The following tests are of the same methods in amorphous In–Ga–Zn oxides, and not in this film. Converged again in cells eight times as large, in r²SCAN at the lower cutoff, 61 barriers moved by 0.10 eV (root mean square; 12% of their mean), and most where the defect rearranges the film widely. Nine more had saddles whose filled level lay over r²SCAN's conduction edge or within 0.3 eV of it, and at least four of those ionised. Even with their electrons kept at the defect, the nine fell by 25% on average (17% in HSE06 at those structures), and two by over 75%. Nothing that this method gives for defects in this film has been checked against measurements. Against six measured amorphous oxides with Sn or Mg, HSE06's gaps were on average 31% too narrow, and HISS's and DD-PBE0's 12 and 15% off (root mean squares). What follows is of the same method in oxides of In, Ga and Zn alone. We found no measured barrier or rate that is known to be this defect's, so these values are unchecked. Models of films' anneals and transistors' drift that were built on like calculations have missed their tests against measurements."], "members": [{"member": "Ga:Sn = 1:1, in cells of 154 atoms, cooled at 30 K/ps", "note": "Over 5 of 6 sites, with a standard error of about 0.10.", "r²SCAN": 1.13, "HSE06": 1.14, "DD-PBE0": 1.18, "HISS": 1.33, "HSE06, relaxed": 1.13}, {"member": "In:Ga:Sn = 1:1:1, in cells of 152 atoms, cooled at 30 K/ps", "note": "Over 5 of 6 sites, with a standard error of about 0.24. In r²SCAN the defect would probably ionise first at 1 of them.", "r²SCAN": 1.21, "HSE06": 1.25, "DD-PBE0": 1.28, "HISS": 1.48, "HSE06, relaxed": 1.25}, {"member": "In:Ga:Sn = 4:1:1, in cells of 155 atoms, cooled at 30 K/ps", "note": "Over 11 of 12 sites, with a standard error of about 0.08. In r²SCAN the defect would probably ionise first at 1 of them.", "r²SCAN": 1.06, "HSE06": 1.09, "DD-PBE0": 1.1, "HISS": 1.29, "HSE06, relaxed": 1.08}, {"member": "In₂O₃, in cells of 150 atoms, cooled at 30 K/ps", "note": "Over 5 of 12 sites, with a standard error of about 0.14. In r²SCAN the defect would probably ionise first at 2 of them.", "r²SCAN": 1.03, "HSE06": 1.1, "DD-PBE0": 1.1, "HISS": 1.35, "HSE06, relaxed": 1.1}], "agreement": {"margin": 0.33, "all methods": {"on_each_member's_sign": {"agree": 4, "disagree": 0}, "on_each_pair's_order": {"agree": 0, "disagree": 0, "too_close_to_tell": 6}}, "HSE06 against r²SCAN": {"on_each_member's_sign": {"agree": 4, "disagree": 0}, "on_each_pair's_order": {"agree": 0, "disagree": 0, "too_close_to_tell": 6}, "mean_difference": 0.0375, "mean_absolute_difference_as_percent_of_the_mean_size": 3.4, "mean_absolute_difference_in_changes_between_members_as_percent_of_their_mean_size": null}, "DD-PBE0 against r²SCAN": {"on_each_member's_sign": {"agree": 4, "disagree": 0}, "on_each_pair's_order": {"agree": 0, "disagree": 0, "too_close_to_tell": 6}, "mean_difference": 0.0575, "mean_absolute_difference_as_percent_of_the_mean_size": 5.2, "mean_absolute_difference_in_changes_between_members_as_percent_of_their_mean_size": null}, "HISS against r²SCAN": {"on_each_member's_sign": {"agree": 4, "disagree": 0}, "on_each_pair's_order": {"agree": 0, "disagree": 0, "too_close_to_tell": 6}, "mean_difference": 0.255, "mean_absolute_difference_as_percent_of_the_mean_size": 23.0, "mean_absolute_difference_in_changes_between_members_as_percent_of_their_mean_size": null}, "HSE06, relaxed against r²SCAN": {"on_each_member's_sign": {"agree": 4, "disagree": 0}, "on_each_pair's_order": {"agree": 0, "disagree": 0, "too_close_to_tell": 6}, "mean_difference": 0.0325, "mean_absolute_difference_as_percent_of_the_mean_size": 2.9, "mean_absolute_difference_in_changes_between_members_as_percent_of_their_mean_size": null}}}, {"quantity": "the mean over sites of log10 of the rate per second of the lowest hop found at charge +1 (from H on metal to a hydroxyl), at 400 °C", "methods_and_checks": ["Plane-wave PAW DFT, in periodic amorphous cells of 52 to 72 metal atoms that a learned potential quenched and r²SCAN relaxed. r²SCAN found the structures, and the hybrids are single points there. DD-PBE0 has 1/ε∞ of exact exchange, and HISS is a double range-separated hybrid. \"HSE06, relaxed\" is no single point, but has each structure converged again in HSE06. At each charge DFT relaxed starting structures about the site, and for a full shell that stayed there a learned potential proposed more. The lowest form at the site was taken, which needn't be the lowest in the cell. Where hops were searched, it then settled, step by step, into any lower minimum that it reaches with its electrons kept, either over less than 0.2 eV or, if that minimum is no hop away, by a way no higher than its lowest hop. Values are for the settled form unless they say otherwise. Only forms with the H on metal were searched, and a hydroxyl beside trapped electrons may lie lower, as one did by 1.1 eV in r²SCAN in a cell of amorphous SnO₂. Further electrons count as the defect's if a metal within 4.2 Å of the H has a good share of them, so their trap may be a new bond beside it. Some starts at −1 moved metals, an O or the H by 1 to 3 Å to make room for one, and how fast such a form arises is unknown. The learned potential followed up only the first round of those starts, and only where that gave a new or lower form. A hop moves an O or H by over 1.5 Å to another site, or changes what an H is bonded to. It keeps any trapped electrons at every minimum and saddle on its way, and in r²SCAN has a barrier back of at least 0.15 eV. Its barrier is r²SCAN's highest saddle over the start, with no zero-point energy or correction for images. Where it has several, those within 0.1 eV of that one were tested too, and some lower ones, as where its prefactor is large. Its rate adds the waiting time over any of them that lengthens the wait by a quarter or more in some method. An untested one may still be the slowest. A rate is along that one way, and counts no time in any minimum but the start. A hop's end may fall further. A single hop may be undone, so these aren't the activation energies of diffusion. A hop is a site's lowest of its sort in r²SCAN, even where the defect would sooner ionise. A site has no value where none of that sort was converged, and may have none where its search suggests a lower one, so those that have one needn't be typical. Nor has it one in a method in which the hop is shallow, with a filled level at its start or a counted saddle over the conduction edge or within 0.3 eV of it. Rates are from harmonic transition-state theory with quantum modes and no thermal expansion, times Skodje and Truhlar's tunnelling factor for a parabolic barrier. A prefactor is one saddle's rate divided by exp(−barrier/kT), so it includes the zero-point energy, which the barrier leaves out. Every method's rate has r²SCAN's prefactor, in which any other mode within 15 cm⁻¹ of zero counts as 15. Two sites of a cell that give the same values, as where they lead to one form, count once. The methods share their sites, so they can agree on a difference that is only the sites' scatter, and the margin is only about one standard error of a difference. A random sample of defects was repeated, across some tens of amorphous oxides of In or Sn with various other cations. Against the RPA at the same structures, 227 barriers differed by 14% of their mean in r²SCAN, 8% in HSE06, 7% in DD-PBE0 and 18% in HISS (root mean squares). On average r²SCAN's were 7% lower, and HISS's 7% higher. The following tests are of the same methods in amorphous In–Ga–Zn oxides, and not in this film. Converged again in cells eight times as large, in r²SCAN at the lower cutoff, 61 barriers moved by 0.10 eV (root mean square; 12% of their mean), and most where the defect rearranges the film widely. Nine more had saddles whose filled level lay over r²SCAN's conduction edge or within 0.3 eV of it, and at least four of those ionised. Even with their electrons kept at the defect, the nine fell by 25% on average (17% in HSE06 at those structures), and two by over 75%. Nothing that this method gives for defects in this film has been checked against measurements. Against six measured amorphous oxides with Sn or Mg, HSE06's gaps were on average 31% too narrow, and HISS's and DD-PBE0's 12 and 15% off (root mean squares). What follows is of the same method in oxides of In, Ga and Zn alone. We found no measured barrier or rate that is known to be this defect's, so these values are unchecked. Models of films' anneals and transistors' drift that were built on like calculations have missed their tests against measurements."], "members": [{"member": "Ga:Sn = 1:1, in cells of 154 atoms, cooled at 30 K/ps", "note": "Over 5 of 6 sites, with a standard error of about 0.66.", "r²SCAN": 5.2, "HSE06": 5.1, "DD-PBE0": 4.8, "HISS": 3.7, "HSE06, relaxed": 5.2}, {"member": "In:Ga:Sn = 1:1:1, in cells of 152 atoms, cooled at 30 K/ps", "note": "Over 5 of 6 sites, with a standard error of about 1.53. In r²SCAN the defect would probably ionise first at 1 of them.", "r²SCAN": 4.7, "HSE06": 4.5, "DD-PBE0": 4.2, "HISS": 2.7, "HSE06, relaxed": 4.4}, {"member": "In:Ga:Sn = 4:1:1, in cells of 155 atoms, cooled at 30 K/ps", "note": "Over 11 of 12 sites, with a standard error of about 0.56. In r²SCAN the defect would probably ionise first at 1 of them.", "r²SCAN": 5.8, "HSE06": 5.6, "DD-PBE0": 5.5, "HISS": 4.1, "HSE06, relaxed": 5.6}, {"member": "In₂O₃, in cells of 150 atoms, cooled at 30 K/ps", "note": "Over 5 of 12 sites, with a standard error of about 1.06. In r²SCAN the defect would probably ionise first at 2 of them.", "r²SCAN": 6.6, "HSE06": 6.0, "DD-PBE0": 6.0, "HISS": 4.1, "HSE06, relaxed": 6.0}], "agreement": {"margin": 2.16, "all methods": {"on_each_member's_sign": {"agree": 4, "disagree": 0}, "on_each_pair's_order": {"agree": 0, "disagree": 0, "too_close_to_tell": 6}}, "HSE06 against r²SCAN": {"on_each_member's_sign": {"agree": 4, "disagree": 0}, "on_each_pair's_order": {"agree": 0, "disagree": 0, "too_close_to_tell": 6}, "mean_difference": -0.275, "mean_absolute_difference_as_percent_of_the_mean_size": 4.9, "mean_absolute_difference_in_changes_between_members_as_percent_of_their_mean_size": null}, "DD-PBE0 against r²SCAN": {"on_each_member's_sign": {"agree": 4, "disagree": 0}, "on_each_pair's_order": {"agree": 0, "disagree": 0, "too_close_to_tell": 6}, "mean_difference": -0.45, "mean_absolute_difference_as_percent_of_the_mean_size": 8.1, "mean_absolute_difference_in_changes_between_members_as_percent_of_their_mean_size": null}, "HISS against r²SCAN": {"on_each_member's_sign": {"agree": 4, "disagree": 0}, "on_each_pair's_order": {"agree": 0, "disagree": 0, "too_close_to_tell": 6}, "mean_difference": -1.93, "mean_absolute_difference_as_percent_of_the_mean_size": 34.5, "mean_absolute_difference_in_changes_between_members_as_percent_of_their_mean_size": null}, "HSE06, relaxed against r²SCAN": {"on_each_member's_sign": {"agree": 4, "disagree": 0}, "on_each_pair's_order": {"agree": 0, "disagree": 0, "too_close_to_tell": 6}, "mean_difference": -0.275, "mean_absolute_difference_as_percent_of_the_mean_size": 4.9, "mean_absolute_difference_in_changes_between_members_as_percent_of_their_mean_size": null}}}, {"quantity": "the mean over sites of the barrier of the lowest hop found at charge +1 (H moves among the metals), in eV", "methods_and_checks": ["Plane-wave PAW DFT, in periodic amorphous cells of 52 to 72 metal atoms that a learned potential quenched and r²SCAN relaxed. r²SCAN found the structures, and the hybrids are single points there. DD-PBE0 has 1/ε∞ of exact exchange, and HISS is a double range-separated hybrid. \"HSE06, relaxed\" is no single point, but has each structure converged again in HSE06. At each charge DFT relaxed starting structures about the site, and for a full shell that stayed there a learned potential proposed more. The lowest form at the site was taken, which needn't be the lowest in the cell. Where hops were searched, it then settled, step by step, into any lower minimum that it reaches with its electrons kept, either over less than 0.2 eV or, if that minimum is no hop away, by a way no higher than its lowest hop. Values are for the settled form unless they say otherwise. Only forms with the H on metal were searched, and a hydroxyl beside trapped electrons may lie lower, as one did by 1.1 eV in r²SCAN in a cell of amorphous SnO₂. Further electrons count as the defect's if a metal within 4.2 Å of the H has a good share of them, so their trap may be a new bond beside it. Some starts at −1 moved metals, an O or the H by 1 to 3 Å to make room for one, and how fast such a form arises is unknown. The learned potential followed up only the first round of those starts, and only where that gave a new or lower form. A hop moves an O or H by over 1.5 Å to another site, or changes what an H is bonded to. It keeps any trapped electrons at every minimum and saddle on its way, and in r²SCAN has a barrier back of at least 0.15 eV. Its barrier is r²SCAN's highest saddle over the start, with no zero-point energy or correction for images. Where it has several, those within 0.1 eV of that one were tested too, and some lower ones, as where its prefactor is large. Its rate adds the waiting time over any of them that lengthens the wait by a quarter or more in some method. An untested one may still be the slowest. A rate is along that one way, and counts no time in any minimum but the start. A hop's end may fall further. A single hop may be undone, so these aren't the activation energies of diffusion. A hop is a site's lowest of its sort in r²SCAN, even where the defect would sooner ionise. A site has no value where none of that sort was converged, and may have none where its search suggests a lower one, so those that have one needn't be typical. Nor has it one in a method in which the hop is shallow, with a filled level at its start or a counted saddle over the conduction edge or within 0.3 eV of it. Two sites of a cell that give the same values, as where they lead to one form, count once. The methods share their sites, so they can agree on a difference that is only the sites' scatter, and the margin is only about one standard error of a difference. A random sample of defects was repeated, across some tens of amorphous oxides of In or Sn with various other cations. Against the RPA at the same structures, 227 barriers differed by 14% of their mean in r²SCAN, 8% in HSE06, 7% in DD-PBE0 and 18% in HISS (root mean squares). On average r²SCAN's were 7% lower, and HISS's 7% higher. The following tests are of the same methods in amorphous In–Ga–Zn oxides, and not in this film. Converged again in cells eight times as large, in r²SCAN at the lower cutoff, 61 barriers moved by 0.10 eV (root mean square; 12% of their mean), and most where the defect rearranges the film widely. Nine more had saddles whose filled level lay over r²SCAN's conduction edge or within 0.3 eV of it, and at least four of those ionised. Even with their electrons kept at the defect, the nine fell by 25% on average (17% in HSE06 at those structures), and two by over 75%. Nothing that this method gives for defects in this film has been checked against measurements. Against six measured amorphous oxides with Sn or Mg, HSE06's gaps were on average 31% too narrow, and HISS's and DD-PBE0's 12 and 15% off (root mean squares). What follows is of the same method in oxides of In, Ga and Zn alone. We found no measured barrier or rate that is known to be this defect's, so these values are unchecked. Models of films' anneals and transistors' drift that were built on like calculations have missed their tests against measurements."], "members": [{"member": "In:Ga:Sn = 4:1:1, in cells of 155 atoms, cooled at 30 K/ps", "note": "Over 8 of 12 sites, with a standard error of about 0.16. In r²SCAN the defect would probably ionise first at 1 of them.", "r²SCAN": 1.91, "HSE06": 1.94, "DD-PBE0": 1.94, "HISS": 2.08, "HSE06, relaxed": 1.95}, {"member": "In₂O₃, in cells of 150 atoms, cooled at 30 K/ps", "note": "Over 8 of 12 sites, with a standard error of about 0.19. In r²SCAN the defect would probably ionise first at 4 of them.", "r²SCAN": 1.26, "HSE06": 1.27, "DD-PBE0": 1.27, "HISS": 1.36, "HSE06, relaxed": 1.27}], "agreement": {"margin": 0.27, "all methods": {"on_each_member's_sign": {"agree": 2, "disagree": 0}, "on_each_pair's_order": {"agree": 1, "disagree": 0}}, "HSE06 against r²SCAN": {"on_each_member's_sign": {"agree": 2, "disagree": 0}, "on_each_pair's_order": {"agree": 1, "disagree": 0}, "mean_difference": 0.02, "mean_absolute_difference_as_percent_of_the_mean_size": 1.3, "mean_absolute_difference_in_changes_between_members_as_percent_of_their_mean_size": 3.1}, "DD-PBE0 against r²SCAN": {"on_each_member's_sign": {"agree": 2, "disagree": 0}, "on_each_pair's_order": {"agree": 1, "disagree": 0}, "mean_difference": 0.02, "mean_absolute_difference_as_percent_of_the_mean_size": 1.3, "mean_absolute_difference_in_changes_between_members_as_percent_of_their_mean_size": 3.1}, "HISS against r²SCAN": {"on_each_member's_sign": {"agree": 2, "disagree": 0}, "on_each_pair's_order": {"agree": 1, "disagree": 0}, "mean_difference": 0.135, "mean_absolute_difference_as_percent_of_the_mean_size": 8.5, "mean_absolute_difference_in_changes_between_members_as_percent_of_their_mean_size": 10.8}, "HSE06, relaxed against r²SCAN": {"on_each_member's_sign": {"agree": 2, "disagree": 0}, "on_each_pair's_order": {"agree": 1, "disagree": 0}, "mean_difference": 0.025, "mean_absolute_difference_as_percent_of_the_mean_size": 1.6, "mean_absolute_difference_in_changes_between_members_as_percent_of_their_mean_size": 4.6}}}, {"quantity": "the mean over sites of log10 of the rate per second of the lowest hop found at charge +1 (H moves among the metals), at 400 °C", "methods_and_checks": ["Plane-wave PAW DFT, in periodic amorphous cells of 52 to 72 metal atoms that a learned potential quenched and r²SCAN relaxed. r²SCAN found the structures, and the hybrids are single points there. DD-PBE0 has 1/ε∞ of exact exchange, and HISS is a double range-separated hybrid. \"HSE06, relaxed\" is no single point, but has each structure converged again in HSE06. At each charge DFT relaxed starting structures about the site, and for a full shell that stayed there a learned potential proposed more. The lowest form at the site was taken, which needn't be the lowest in the cell. Where hops were searched, it then settled, step by step, into any lower minimum that it reaches with its electrons kept, either over less than 0.2 eV or, if that minimum is no hop away, by a way no higher than its lowest hop. Values are for the settled form unless they say otherwise. Only forms with the H on metal were searched, and a hydroxyl beside trapped electrons may lie lower, as one did by 1.1 eV in r²SCAN in a cell of amorphous SnO₂. Further electrons count as the defect's if a metal within 4.2 Å of the H has a good share of them, so their trap may be a new bond beside it. Some starts at −1 moved metals, an O or the H by 1 to 3 Å to make room for one, and how fast such a form arises is unknown. The learned potential followed up only the first round of those starts, and only where that gave a new or lower form. A hop moves an O or H by over 1.5 Å to another site, or changes what an H is bonded to. It keeps any trapped electrons at every minimum and saddle on its way, and in r²SCAN has a barrier back of at least 0.15 eV. Its barrier is r²SCAN's highest saddle over the start, with no zero-point energy or correction for images. Where it has several, those within 0.1 eV of that one were tested too, and some lower ones, as where its prefactor is large. Its rate adds the waiting time over any of them that lengthens the wait by a quarter or more in some method. An untested one may still be the slowest. A rate is along that one way, and counts no time in any minimum but the start. A hop's end may fall further. A single hop may be undone, so these aren't the activation energies of diffusion. A hop is a site's lowest of its sort in r²SCAN, even where the defect would sooner ionise. A site has no value where none of that sort was converged, and may have none where its search suggests a lower one, so those that have one needn't be typical. Nor has it one in a method in which the hop is shallow, with a filled level at its start or a counted saddle over the conduction edge or within 0.3 eV of it. Rates are from harmonic transition-state theory with quantum modes and no thermal expansion, times Skodje and Truhlar's tunnelling factor for a parabolic barrier. A prefactor is one saddle's rate divided by exp(−barrier/kT), so it includes the zero-point energy, which the barrier leaves out. Every method's rate has r²SCAN's prefactor, in which any other mode within 15 cm⁻¹ of zero counts as 15. Two sites of a cell that give the same values, as where they lead to one form, count once. The methods share their sites, so they can agree on a difference that is only the sites' scatter, and the margin is only about one standard error of a difference. A random sample of defects was repeated, across some tens of amorphous oxides of In or Sn with various other cations. Against the RPA at the same structures, 227 barriers differed by 14% of their mean in r²SCAN, 8% in HSE06, 7% in DD-PBE0 and 18% in HISS (root mean squares). On average r²SCAN's were 7% lower, and HISS's 7% higher. The following tests are of the same methods in amorphous In–Ga–Zn oxides, and not in this film. Converged again in cells eight times as large, in r²SCAN at the lower cutoff, 61 barriers moved by 0.10 eV (root mean square; 12% of their mean), and most where the defect rearranges the film widely. Nine more had saddles whose filled level lay over r²SCAN's conduction edge or within 0.3 eV of it, and at least four of those ionised. Even with their electrons kept at the defect, the nine fell by 25% on average (17% in HSE06 at those structures), and two by over 75%. Nothing that this method gives for defects in this film has been checked against measurements. Against six measured amorphous oxides with Sn or Mg, HSE06's gaps were on average 31% too narrow, and HISS's and DD-PBE0's 12 and 15% off (root mean squares). What follows is of the same method in oxides of In, Ga and Zn alone. We found no measured barrier or rate that is known to be this defect's, so these values are unchecked. Models of films' anneals and transistors' drift that were built on like calculations have missed their tests against measurements."], "members": [{"member": "In:Ga:Sn = 4:1:1, in cells of 155 atoms, cooled at 30 K/ps", "note": "Over 8 of 12 sites, with a standard error of about 1.13. In r²SCAN the defect would probably ionise first at 1 of them.", "r²SCAN": -1.0, "HSE06": -1.2, "DD-PBE0": -1.3, "HISS": -2.3, "HSE06, relaxed": -1.3}, {"member": "In₂O₃, in cells of 150 atoms, cooled at 30 K/ps", "note": "Over 8 of 12 sites, with a standard error of about 1.41. In r²SCAN the defect would probably ionise first at 4 of them.", "r²SCAN": 3.8, "HSE06": 3.7, "DD-PBE0": 3.7, "HISS": 3.0, "HSE06, relaxed": 3.7}], "agreement": {"margin": 2.0, "all methods": {"on_each_member's_sign": {"agree": 1, "disagree": 0, "too_close_to_tell": 1}, "on_each_pair's_order": {"agree": 1, "disagree": 0}}, "HSE06 against r²SCAN": {"on_each_member's_sign": {"agree": 1, "disagree": 0, "too_close_to_tell": 1}, "on_each_pair's_order": {"agree": 1, "disagree": 0}, "mean_difference": -0.15, "mean_absolute_difference_as_percent_of_the_mean_size": 6.2, "mean_absolute_difference_in_changes_between_members_as_percent_of_their_mean_size": 2.1}, "DD-PBE0 against r²SCAN": {"on_each_member's_sign": {"agree": 1, "disagree": 0, "too_close_to_tell": 1}, "on_each_pair's_order": {"agree": 1, "disagree": 0}, "mean_difference": -0.2, "mean_absolute_difference_as_percent_of_the_mean_size": 8.3, "mean_absolute_difference_in_changes_between_members_as_percent_of_their_mean_size": 4.2}, "HISS against r²SCAN": {"on_each_member's_sign": {"agree": 1, "disagree": 0, "too_close_to_tell": 1}, "on_each_pair's_order": {"agree": 1, "disagree": 0}, "mean_difference": -1.05, "mean_absolute_difference_as_percent_of_the_mean_size": 43.7, "mean_absolute_difference_in_changes_between_members_as_percent_of_their_mean_size": 10.4}, "HSE06, relaxed against r²SCAN": {"on_each_member's_sign": {"agree": 1, "disagree": 0, "too_close_to_tell": 1}, "on_each_pair's_order": {"agree": 1, "disagree": 0}, "mean_difference": -0.2, "mean_absolute_difference_as_percent_of_the_mean_size": 8.3, "mean_absolute_difference_in_changes_between_members_as_percent_of_their_mean_size": 4.2}}}]}